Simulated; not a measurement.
{"material": "amorphous SiO₂/largely crystalline HfO₂ with an oxide layer of 75% Yb and 25% Ba", "family": "dipole layers between amorphous silica and largely crystalline hafnia", "design": {"dopant": "Ba", "codopant": "Yb", "share": 75}, "added_cations_1e14_per_cm2": {"Ba": 1.81, "Yb": 5.44}, "method": "Learned potentials made this structure. NEP89 quenched the two films, and PET-MAD relaxed them, and then, with every mass set to 25 u, melted the middle of the stack at 5000 K, held it at 3200 K for 4.5 ps, cooled it to 1400 K in 9 ps and then to 100 K, and relaxed it. r²SCAN in VASP at 420 eV (PAW, Γ point, dipole correction) then relaxed it for up to 12 steps, towards 0.12 eV/Å. Atoms tagged 0 stayed where the potentials put them, and those tagged 2 moved as one body. A threshold shift is the vacuum step of a blank, which is the same stack with a layer of HfO₂, less this stack's. The learned potential is poor for open 4f shells, so it melted Lu in place of Yb, and only the DFT relaxation tells the two apart. There Yb is trivalent, with its 4f electrons held in the core, so their levels are left out of the gap. Our DFT code has no PAW file of Eu, Gd or Yb with 4f in the core, so VASP calculated these cells. The undoped ones are our DFT code's.", "check_against_measurements": "This method missed its check: for six elements, differences between mean shifts were 0.32 V off, where 0.25 was allowed and predicting no change gives 0.44. That supports a large change's direction, and not its size. The other quantities are unchecked. No measured shift was compared for Ba. No measured shift was compared for Yb.", "limits": "There is no silicon channel, gate metal or fixed charge, and the layer was put at the interface by hand. The potentials have no explicit long-range electrostatics. PET-MAD's energies favour large dipoles more than r²SCAN's do, so it probably exaggerates differences between layers. The slab's free faces can set its gap. The melt's height is fixed by an assumed volume for each oxide, which the added thickness mostly repeats.", "note": "This is one small glass. Its step scatters from glass to glass by 0.6 to 1.2 V, depending on the layer, so only the mean of many is a prediction. A state's shares are of its weight inside VASP's PAW spheres, and another division would give other shares.", "zero_of_the_shifts": "The blank only adds HfO₂ to HfO₂, which should shift nothing, yet its vacuum step lies 0.26 ± 0.05 V from that of the stack with no layer, for an unknown cause. So the zero of these shifts is unsure by about that much, and those from the blank were mostly more negative than the measured ones.", "threshold_shift_of_all_cells_V": {"mean": -0.688, "standard_error": 0.084, "cells": 128, "mean_from_the_stack_with_no_layer": -0.423}, "r2SCAN": {"vacuum_step_hafnia_less_silica_eV": -0.553, "slab_gap_eV": 4.172, "highest_filled_state_shares": {"O": 0.95, "Si": 0.0, "Hf": 0.05, "Yb": 0.0, "Ba": 0.0}, "lowest_empty_state_shares": {"O": 0.29, "Si": 0.05, "Hf": 0.37, "Yb": 0.27, "Ba": 0.02}, "threshold_shift_V": -1.123, "largest_force_left_eV_per_angstrom": 0.097, "dopants": {"Ba": {"effective_coordination_number": 5.35, "oxygen_bond_angstrom": 2.749, "share_of_its_oxygens_on_Si": 0.54, "share_of_its_oxygens_on_Hf": 0.54}, "Yb": {"effective_coordination_number": 5.01, "oxygen_bond_angstrom": 2.184, "share_of_its_oxygens_on_Si": 0.42, "share_of_its_oxygens_on_Hf": 0.69}}, "Si_O_Si_bridges": 40, "oxygens_on_one_Si": 15, "O_O_bonds": 0}, "structure_from_the_learned_potentials": {"cell_angstrom": [10.5, 10.5, 29.0], "elements": "O O O O Si O O Si Si Si O O Si O O O O Si Si O O O O O Si Si O Si O O O O O Si Si Si O Si Si Si Si O O O O O O Si O O O O O O O O O O Si Si Si O O Si O O Si O O O Si O O O Hf O O Hf O O O Hf O O Hf O Hf Hf O O O O Hf Hf Hf O O O Hf Hf O O O O O O O Hf Hf Hf Hf O O Hf Hf O O O O Hf O O Hf Hf O Hf O Hf O O O Hf O O O O O O Hf O O O O O O O Yb O O O O Ba Yb O Ba Yb O O Yb O Yb Yb O", "tags": "0100101111100111011011101001101010000000011100100110101000010000011011102121121212222122211211122112222222111111122211111211211212121212222212111111111111111111111", "positions_angstrom": [[6.782, 2.084, 7.348], [8.922, 8.626, 10.603], [2.41, 1.189, 8.146], [6.141, 0.869, 5.109], [10.03, 4.327, 12.341], [6.708, 7.78, 6.377], [4.581, 8.035, 11.423], [2.6, 0.808, 12.474], [10.298, 5.594, 9.627], [7.538, 6.518, 16.451], [10.313, 2.8, 12.799], [4.824, 8.987, 5.23], [7.979, 6.825, 6.795], [6.924, 3.899, 10.153], [4.666, 6.148, 9.713], [10.347, 4.37, 10.704], [10.348, 5.186, 8.03], [2.871, 0.221, 9.445], [8.069, 7.742, 9.638], [9.706, 1.882, 7.751], [2.68, 1.025, 10.835], [6.258, 5.915, 11.756], [0.59, 6.806, 10.186], [5.014, 4.557, 7.546], [5.367, 9.122, 10.45], [10.426, 5.354, 6.415], [1.465, 5.712, 5.963], [10.48, 1.358, 13.516], [1.989, 9.371, 9.276], [2.702, 5.34, 8.241], [8.387, 6.08, 10.105], [10.083, 3.88, 5.858], [2.641, 2.24, 13.265], [9.359, 0.531, 8.585], [7.016, 2.098, 5.736], [4.957, 0.007, 5.837], [5.346, 5.989, 5.287], [6.513, 0.741, 8.205], [1.21, 9.049, 7.869], [5.143, 7.518, 5.897], [9.977, 2.309, 6.204], [6.488, 8.233, 9.647], [3.652, 10.211, 12.992], [1.04, 0.329, 12.749], [9.336, 6.486, 5.92], [7.905, 10.429, 8.224], [4.321, 9.959, 9.584], [2.366, 6.455, 7.114], [0.948, 1.643, 5.87], [6.076, 10.104, 11.505], [6.068, 1.44, 9.618], [7.331, 5.355, 6.984], [8.393, 4.568, 12.342], [8.602, 1.874, 5.396], [4.302, 3.561, 9.805], [1.222, 7.476, 7.659], [6.362, 3.542, 5.335], [3.753, 7.246, 6.76], [2.174, 0.802, 6.55], [4.766, 6.405, 11.312], [5.979, 4.816, 6.265], [10.334, 9.829, 8.144], [5.356, 10.391, 7.434], [4.13, 4.898, 8.862], [1.809, 9.721, 6.521], [0.226, 5.413, 13.332], [5.696, 2.832, 10.378], [3.577, 0.885, 5.729], [9.33, 0.896, 10.136], [3.619, 5.676, 12.142], [7.483, 5.067, 11.112], [8.545, 7.534, 8.115], [7.566, 5.5, 22.065], [8.894, 0.04, 16.459], [2.315, 6.619, 22.362], [4.386, 1.198, 18.116], [0.098, 4.269, 19.054], [9.317, 1.367, 22.363], [2.035, 6.576, 20.035], [7.564, 8.026, 21.873], [7.651, 2.194, 17.995], [4.065, 4.035, 23.462], [4.056, 2.778, 21.878], [5.815, 7.991, 23.824], [2.314, 1.37, 22.363], [1.829, 9.267, 18.301], [5.817, 6.617, 22.356], [4.064, 9.284, 23.46], [2.318, 5.185, 23.891], [2.297, 1.339, 20.265], [1.483, 4.563, 16.456], [0.562, 8.025, 21.875], [9.303, 5.636, 18.542], [4.219, 6.883, 15.794], [8.69, 0.462, 18.405], [5.818, 5.183, 23.885], [0.563, 2.776, 21.88], [4.495, 8.527, 16.798], [3.525, 10.028, 17.566], [5.816, 1.368, 22.361], [9.316, 2.74, 23.833], [2.312, 7.992, 23.831], [5.815, 10.432, 23.888], [2.316, 10.434, 23.889], [4.064, 0.253, 22.069], [7.564, 2.775, 21.877], [0.285, 1.268, 18.052], [0.674, 2.393, 19.605], [7.27, 2.871, 19.787], [5.544, 9.341, 13.459], [4.04, 2.31, 19.708], [5.883, 6.861, 20.167], [8.893, 5.591, 16.433], [0.565, 9.281, 23.46], [7.566, 9.28, 23.458], [9.316, 10.43, 23.89], [9.434, 6.848, 20.138], [7.533, 8.863, 13.096], [5.847, 1.561, 20.324], [8.401, 9.399, 14.816], [0.475, 6.784, 17.896], [7.566, 0.251, 22.071], [2.027, 5.315, 18.334], [5.749, 5.687, 18.654], [9.314, 7.989, 23.828], [0.704, 8.074, 19.594], [5.337, 3.847, 19.277], [7.567, 4.034, 23.458], [2.624, 0.508, 16.147], [9.314, 5.183, 23.887], [3.874, 5.912, 17.786], [0.566, 4.032, 23.464], [7.591, 7.736, 15.49], [5.814, 2.743, 23.829], [9.618, 9.314, 19.272], [0.566, 0.249, 22.07], [0.567, 5.498, 22.071], [2.314, 2.742, 23.835], [9.317, 6.616, 22.358], [4.057, 8.028, 21.875], [7.062, 10.02, 18.829], [4.064, 5.502, 22.07], [9.082, 0.525, 13.471], [9.184, 1.761, 20.15], [6.113, 5.718, 16.448], [10.307, 8.601, 15.112], [4.051, 3.749, 12.977], [4.997, 7.583, 14.142], [7.544, 6.987, 18.039], [7.644, 4.741, 19.186], [6.389, 10.422, 14.859], [1.592, 7.737, 12.242], [0.576, 10.287, 16.41], [4.166, 3.602, 15.028], [6.396, 2.247, 15.825], [0.431, 6.269, 15.421], [2.5, 3.472, 18.943], [0.462, 1.576, 15.041], [2.306, 2.688, 15.598], [2.384, 6.952, 15.177], [8.254, 10.322, 11.574], [7.599, 8.308, 19.76], [5.496, 2.664, 11.961]]}, "structure_after_r2SCAN": {"cell_angstrom": [10.5, 10.5, 29.0], "elements": "O O O O Si O O Si Si Si O O Si O O O O Si Si O O O O O Si Si O Si O O O O O Si Si Si O Si Si Si Si O O O O O O Si O O O O O O O O O O Si Si Si O O Si O O Si O O O Si O O O Hf O O Hf O O O Hf O O Hf O Hf Hf O O O O Hf Hf Hf O O O Hf Hf O O O O O O O Hf Hf Hf Hf O O Hf Hf O O O O Hf O O Hf Hf O Hf O Hf O O O Hf O O O O O O Hf O O O O O O O Yb O O O O Ba Yb O Ba Yb O O Yb O Yb Yb O", "tags": "0100101111100111011011101001101010000000011100100110101000010000011011102121121212222122211211122112222222111111122211111211211212121212222212111111111111111111111", "positions_angstrom": [[6.782, 2.084, 7.348], [8.951, 8.61, 10.57], [2.41, 1.189, 8.146], [6.141, 0.869, 5.109], [10.009, 4.159, 12.26], [6.708, 7.78, 6.377], [4.587, 7.98, 11.418], [2.584, 0.7, 12.428], [10.3, 5.532, 9.629], [7.474, 6.254, 16.208], [10.227, 2.62, 12.709], [4.824, 8.987, 5.23], [7.979, 6.825, 6.795], [6.877, 3.864, 10.137], [4.679, 6.125, 9.726], [10.333, 4.253, 10.634], [10.348, 5.186, 8.03], [2.884, 0.191, 9.421], [8.085, 7.698, 9.644], [9.706, 1.882, 7.751], [2.753, 0.991, 10.813], [6.263, 5.878, 11.762], [0.576, 6.737, 10.215], [5.014, 4.557, 7.546], [5.339, 9.065, 10.412], [10.426, 5.354, 6.415], [1.465, 5.712, 5.963], [10.441, 1.171, 13.398], [1.968, 9.365, 9.279], [2.702, 5.34, 8.241], [8.379, 6.036, 10.095], [10.083, 3.88, 5.858], [2.579, 2.107, 13.245], [9.359, 0.531, 8.585], [7.016, 2.098, 5.736], [4.957, 0.007, 5.837], [5.346, 5.989, 5.287], [6.513, 0.741, 8.205], [1.21, 9.049, 7.869], [5.143, 7.518, 5.897], [9.977, 2.309, 6.204], [6.505, 8.198, 9.652], [3.61, 10.09, 12.969], [1.02, 0.188, 12.599], [9.336, 6.486, 5.92], [7.905, 10.429, 8.224], [4.3, 9.858, 9.507], [2.366, 6.455, 7.114], [0.948, 1.643, 5.87], [5.976, 10.099, 11.46], [6.028, 1.42, 9.608], [7.331, 5.355, 6.984], [8.389, 4.475, 12.287], [8.602, 1.874, 5.396], [4.266, 3.535, 9.767], [1.222, 7.476, 7.659], [6.362, 3.542, 5.335], [3.753, 7.246, 6.76], [2.174, 0.802, 6.55], [4.76, 6.347, 11.337], [5.979, 4.816, 6.265], [10.334, 9.829, 8.144], [5.356, 10.391, 7.434], [4.13, 4.898, 8.862], [1.809, 9.721, 6.521], [0.254, 5.21, 13.239], [5.638, 2.809, 10.375], [3.577, 0.885, 5.729], [9.309, 0.894, 10.136], [3.604, 5.602, 12.134], [7.464, 5.02, 11.095], [8.545, 7.534, 8.115], [7.479, 5.226, 21.789], [8.895, -0.323, 16.286], [2.227, 6.346, 22.086], [4.296, 1.027, 17.857], [0.026, 4.021, 18.844], [9.229, 1.094, 22.087], [1.934, 6.32, 19.805], [7.477, 7.753, 21.597], [7.633, 1.937, 17.779], [3.977, 3.762, 23.186], [3.969, 2.505, 21.603], [5.728, 7.718, 23.549], [2.227, 1.097, 22.087], [1.699, 8.997, 18.094], [5.729, 6.344, 22.081], [3.977, 9.011, 23.184], [2.23, 4.912, 23.616], [2.234, 1.1, 19.994], [1.353, 4.358, 16.273], [0.474, 7.752, 21.6], [9.216, 5.356, 18.305], [4.126, 6.69, 15.683], [8.648, 0.207, 18.181], [5.731, 4.91, 23.609], [0.476, 2.503, 21.605], [4.395, 8.306, 16.731], [3.426, 9.792, 17.487], [5.729, 1.095, 22.086], [9.228, 2.467, 23.557], [2.225, 7.719, 23.555], [5.728, 10.159, 23.612], [2.229, 10.161, 23.613], [3.977, -0.02, 21.794], [7.477, 2.502, 21.602], [0.24, 1.027, 17.809], [0.594, 2.147, 19.361], [7.191, 2.618, 19.542], [5.486, 9.159, 13.358], [3.962, 2.113, 19.472], [5.809, 6.598, 19.909], [8.808, 5.294, 16.224], [0.478, 9.008, 23.184], [7.478, 9.007, 23.182], [9.229, 10.157, 23.614], [9.33, 6.577, 19.888], [7.435, 8.698, 12.896], [5.753, 1.323, 20.059], [8.358, 9.148, 14.613], [0.366, 6.535, 17.673], [7.478, -0.022, 21.795], [1.936, 5.081, 18.128], [5.688, 5.434, 18.403], [9.227, 7.716, 23.552], [0.575, 7.803, 19.376], [5.271, 3.598, 19.013], [7.48, 3.761, 23.182], [2.586, 0.204, 16.011], [9.227, 4.91, 23.611], [3.789, 5.661, 17.589], [0.478, 3.759, 23.188], [7.618, 7.434, 15.208], [5.727, 2.47, 23.554], [9.53, 9.073, 19.102], [0.478, -0.024, 21.794], [0.48, 5.225, 21.795], [2.227, 2.469, 23.559], [9.23, 6.344, 22.082], [3.969, 7.755, 21.6], [6.999, 9.789, 18.557], [3.977, 5.228, 21.794], [9.056, 0.317, 13.355], [9.122, 1.496, 19.91], [6.015, 5.514, 16.221], [10.289, 8.358, 14.818], [3.942, 3.671, 12.995], [4.917, 7.427, 14.06], [7.486, 6.742, 17.789], [7.559, 4.474, 18.924], [6.387, 10.138, 14.776], [1.528, 7.701, 12.306], [0.553, 9.968, 16.211], [4.014, 3.438, 15.036], [6.03, 1.872, 15.874], [0.344, 6.059, 15.277], [2.414, 3.212, 18.637], [0.443, 1.325, 14.92], [2.2, 2.456, 15.601], [2.302, 6.764, 15.06], [8.151, 10.285, 11.481], [7.515, 8.068, 19.498], [5.414, 2.639, 11.954]]}, "run_times": ["melt and quench of 2 cells with the learned potential PET-MAD, 64 runs (163 atoms): 3,443 to 9,035 s each on 4 vCPUs (AMD EPYC, Intel Xeon).", "r²SCAN relaxation in VASP, 128 runs (163 atoms): 1,469 to 5,126 s each on 16 vCPUs (AMD EPYC, Intel Xeon).", "HSE06 single point in VASP, 4 runs (163 atoms): 1,320 to 2,649 s each on 16 vCPUs (AMD EPYC, Intel Xeon)."]}